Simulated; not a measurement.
{"material": "amorphous Ga₂Zr₂O₇ on 4H-SiC", "family": "amorphous insulators on GaN and silicon carbide", "design": {"channel": "4H-SiC", "host": "Zr", "guest": "Ga", "share": 0.5, "nitrogen": 0}, "what": "one cell of amorphous Ga₂Zr₂O₇", "formula": "Ga20Zr20O70", "method": "Quenched from the melt with the learned potential PET-MAD, which also gave the vibrations, and relaxed with its cell in r²SCAN (our DFT code). The gap with vibrations is from one snapshot, so its difference from the gap at rest is noisy. A gap is at Γ. It passes over one filled level for every 20 anions, and up to as many empty ones that are spread over fewer than ten atoms. The optical permittivity is from r²SCAN in VASP.", "check_against_measurements": {"summary": "Barriers for holes were compared with 18 photoemission values from three groups, mostly of simple oxides on GaN. A change of insulator within one group's values was 0.63 eV off, against 1.03 eV for predicting no change, but among the metal oxides alone it was hardly better than predicting no change. Barriers for electrons failed the same check (1.6 eV off, no better than no change), and oxynitrides, the interface's own dipole and the other properties are unchecked.", "properties": {"barrier for holes": {"bar": "missed, with an error in a change of 0.63 eV, where 0.5 was allowed and predicting no change gives 1.03", "least_change_taken_as_resolved": "0.65 eV"}}, "failed": {"barrier for electrons": "an error in a change of 1.63 eV, against a bar of 0.50 and 1.60 for predicting no change"}}, "known_limit": "Against 12 measured cases on GaN and SiC, ten of this method's conduction edges were within about 0.8 eV, as often high as low. MgO's was about 3 eV too low, and that of an oxide of Al and Ti 1.5 eV too high. So a change in the barrier for electrons between insulators was no better than predicting none.", "caveats": ["By our own rule, a cell is partly crystallised if its cations' strongest Bragg peak is over half a perfect crystal's. Glassy ones have 0.15 to 0.4 of it, and some lie between.", "The hybrid's gaps of these glasses can miss those of real films by about 2 eV either way. Silica's is 9.9 eV against a measured 8.9 (Afanas'ev and Stesmans, 2000), and MgO's barriers on GaN are 2.3 eV for holes and 0.1 for electrons, against a measured 1.2 and 2.8 (Supardan and colleagues, 2019)."], "quench_ps": 14.4, "partly_crystallised": false, "density_g_cm3": 5.245, "optical_permittivity_zz": 4.087, "gap_ev": {"r2scan": 4.1, "hse06": 5.212, "dielectric_dependent_pbe0": 5.907, "dielectric_dependent_pbe0_with_vibrations": 5.564}, "cations": {"Ga": {"anions_around": 4.75, "median_bond_angstrom": 1.892}, "Zr": {"anions_around": 6.35, "median_bond_angstrom": 2.125}}, "largest_force_left_ev_angstrom": 0.056, "structure_from_learned_potential": {"lattice_angstrom": [[11.191, 0.0, 0.0], [0.0, 11.191, 0.0], [0.0, 0.0, 11.191]], "sites_fractional": [["Zr", 0.5243, 0.5766, 0.5532], ["O", 0.7062, 0.5316, 0.1642], ["O", 0.5417, 0.5234, 0.3798], ["Zr", 0.3127, 0.8941, 0.9269], ["Ga", 0.8431, 0.9083, 0.671], ["Zr", 0.0209, 0.332, 0.426], ["O", 0.9432, 0.427, 0.8619], ["Ga", 0.1059, 0.9605, 0.7659], ["Ga", 0.0541, 0.0286, 0.0588], ["O", 0.1433, 0.432, 0.5185], ["Ga", 0.193, 0.8657, 0.2406], ["O", 0.7711, 0.3154, 0.6665], ["O", 0.5562, 0.4107, 0.598], ["Ga", 0.7214, 0.807, 0.432], ["Ga", 0.1286, 0.1318, 0.6045], ["Ga", 0.3537, 0.866, 0.4765], ["O", 0.8746, 0.8127, 0.5364], ["O", 0.3473, 0.8844, 0.3124], ["Ga", 0.0775, 0.5263, 0.8419], ["O", 0.0973, 0.1872, 0.0007], ["O", 0.9935, 0.8611, 0.0982], ["O", 0.6831, 0.6624, 0.5365], ["O", 0.4604, 0.8401, 0.0335], ["Zr", 0.1827, 0.384, 0.1712], ["O", 0.7862, 0.6766, 0.3264], ["O", 0.7404, 0.169, 0.2697], ["Ga", 0.8041, 0.4437, 0.7705], ["O", 0.3499, 0.0738, 0.9521], ["O", 0.5553, 0.0513, 0.2155], ["O", 0.3322, 0.5682, 0.5284], ["O", 0.7006, 0.8869, 0.7489], ["O", 0.0143, 0.4075, 0.0959], ["O", 0.5764, 0.7814, 0.3507], ["O", 0.2185, 0.5502, 0.078], ["Zr", 0.6232, 0.4031, 0.0573], ["Zr", 0.5141, 0.1223, 0.88], ["O", 0.8656, 0.5521, 0.6685], ["O", 0.4196, 0.2676, 0.8382], ["O", 0.8369, 0.0632, 0.6063], ["O", 0.4785, 0.5041, 0.9957], ["Ga", 0.354, 0.1606, 0.4924], ["O", 0.5745, 0.1285, 0.7012], ["O", 0.9595, 0.8772, 0.7843], ["O", 0.6727, 0.4491, 0.8695], ["Zr", 0.1831, 0.5871, 0.4082], ["Zr", 0.6406, 0.8334, 0.9295], ["O", 0.8671, 0.4378, 0.3993], ["O", 0.1235, 0.94, 0.9332], ["Zr", 0.8383, 0.7935, 0.1735], ["O", 0.0619, 0.4809, 0.3055], ["Ga", 0.106, 0.6722, 0.1046], ["O", 0.5497, 0.336, 0.2123], ["O", 0.0588, 0.6648, 0.9362], ["Ga", 0.0527, 0.8357, 0.4983], ["O", 0.4118, 0.0116, 0.535], ["O", 0.8059, 0.919, 0.3105], ["Zr", 0.3698, 0.6472, 0.0498], ["O", 0.4525, 0.7804, 0.5926], ["O", 0.2479, 0.8713, 0.7512], ["O", 0.6494, 0.1872, 0.4667], ["O", 0.1997, 0.1174, 0.4569], ["O", 0.0147, 0.252, 0.6016], ["O", 0.4815, 0.9371, 0.8196], ["Ga", 0.97, 0.8056, 0.9317], ["O", 0.6673, 0.944, 0.507], ["O", 0.9529, 0.1479, 0.3959], ["O", 0.2952, 0.3077, 0.0639], ["O", 0.8814, 0.1825, 0.8447], ["O", 0.2954, 0.4632, 0.2988], ["Ga", 0.6238, 0.2633, 0.6103], ["Zr", 0.5077, 0.8756, 0.2088], ["Zr", 0.8594, 0.6017, 0.5049], ["Zr", 0.2696, 0.4276, 0.656], ["O", 0.9436, 0.638, 0.1512], ["O", 0.0278, 0.6633, 0.4776], ["Ga", 0.0958, 0.0854, 0.3279], ["Zr", 0.5547, 0.9463, 0.6508], ["O", 0.3388, 0.7094, 0.8785], ["Ga", 0.4433, 0.4052, 0.3191], ["O", 0.8134, 0.7844, 0.9763], ["Ga", 0.575, 0.1923, 0.3104], ["O", 0.4188, 0.5462, 0.7243], ["O", 0.6488, 0.0142, 0.9741], ["O", 0.8973, 0.0966, 0.073], ["Ga", 0.6156, 0.6307, 0.2706], ["Zr", 0.7907, 0.0694, 0.4187], ["O", 0.1613, 0.7014, 0.2674], ["Ga", 0.5344, 0.5393, 0.8425], ["O", 0.1617, 0.0259, 0.1848], ["O", 0.3064, 0.2636, 0.61], ["O", 0.1148, 0.2566, 0.2872], ["O", 0.1645, 0.1189, 0.7635], ["O", 0.6646, 0.8142, 0.1301], ["O", 0.7984, 0.329, 0.0896], ["O", 0.2399, 0.7964, 0.0824], ["Zr", 0.8869, 0.4796, 0.2069], ["O", 0.4723, 0.6652, 0.1896], ["O", 0.5882, 0.6895, 0.8493], ["O", 0.1876, 0.3932, 0.822], ["Zr", 0.2575, 0.235, 0.9059], ["Zr", 0.3002, 0.707, 0.6972], ["Ga", 0.8834, 0.1969, 0.6865], ["O", 0.1637, 0.5912, 0.7125], ["O", 0.4314, 0.2474, 0.3805], ["O", 0.6085, 0.2308, 0.0006], ["Zr", 0.9429, 0.2739, 0.9804], ["O", 0.0661, 0.9709, 0.6021], ["O", 0.0747, 0.9148, 0.3561], ["O", 0.22, 0.7767, 0.5191], ["Zr", 0.7226, 0.1238, 0.0967]]}, "structure_after_r2scan": {"lattice_angstrom": [[11.3, -0.139, 0.039], [-0.139, 10.851, -0.146], [0.039, -0.146, 11.207]], "sites_fractional": [["Zr", 0.5207, 0.5848, 0.5512], ["O", 0.7163, 0.5345, 0.1563], ["O", 0.5463, 0.5236, 0.3848], ["Zr", 0.3021, 0.8858, 0.9331], ["Ga", 0.8413, 0.9077, 0.6716], ["Zr", 0.0123, 0.333, 0.4277], ["O", 0.9509, 0.4232, 0.8561], ["Ga", 0.1023, 0.9647, 0.7685], ["Ga", 0.0492, 0.0343, 0.065], ["O", 0.1417, 0.4327, 0.5113], ["Ga", 0.1982, 0.8673, 0.2367], ["O", 0.7887, 0.3139, 0.6757], ["O", 0.5811, 0.432, 0.6464], ["Ga", 0.7053, 0.8068, 0.4242], ["Ga", 0.1514, 0.1407, 0.6079], ["Ga", 0.3643, 0.8678, 0.4622], ["O", 0.8733, 0.8203, 0.5292], ["O", 0.3556, 0.8893, 0.2977], ["Ga", 0.0852, 0.5264, 0.8441], ["O", 0.0994, 0.203, 0.0189], ["O", 0.9786, 0.8712, 0.0954], ["O", 0.6775, 0.6753, 0.5383], ["O", 0.45, 0.8139, 0.042], ["Zr", 0.1722, 0.3709, 0.166], ["O", 0.7783, 0.6812, 0.3274], ["O", 0.7502, 0.1966, 0.2865], ["Ga", 0.8133, 0.4539, 0.7739], ["O", 0.3494, 0.0682, 0.9644], ["O", 0.5654, 0.0693, 0.2416], ["O", 0.3308, 0.5687, 0.5187], ["O", 0.6997, 0.8901, 0.7529], ["O", 0.0094, 0.4135, 0.0926], ["O", 0.5577, 0.7814, 0.3396], ["O", 0.2136, 0.5425, 0.0655], ["Zr", 0.6167, 0.4144, 0.0512], ["Zr", 0.5127, 0.1166, 0.8938], ["O", 0.8617, 0.5688, 0.6711], ["O", 0.4226, 0.2585, 0.8423], ["O", 0.8339, 0.0643, 0.607], ["O", 0.4731, 0.4864, 0.9574], ["Ga", 0.3612, 0.1653, 0.4821], ["O", 0.5812, 0.1304, 0.7155], ["O", 0.9574, 0.8716, 0.7801], ["O", 0.6867, 0.449, 0.8761], ["Zr", 0.1824, 0.5878, 0.4032], ["Zr", 0.6339, 0.82, 0.922], ["O", 0.8644, 0.4439, 0.404], ["O", 0.1167, 0.9446, 0.9349], ["Zr", 0.8303, 0.7899, 0.1671], ["O", 0.0563, 0.477, 0.3026], ["Ga", 0.1045, 0.666, 0.1024], ["O", 0.5564, 0.3368, 0.2079], ["O", 0.0516, 0.6658, 0.9373], ["Ga", 0.0566, 0.8403, 0.4979], ["O", 0.4212, 0.0161, 0.5316], ["O", 0.7837, 0.9282, 0.2958], ["Zr", 0.3722, 0.6232, 0.0324], ["O", 0.4539, 0.7808, 0.5891], ["O", 0.2445, 0.8745, 0.7556], ["O", 0.6504, 0.1995, 0.4834], ["O", 0.2099, 0.1071, 0.4524], ["O", 0.0299, 0.2546, 0.6033], ["O", 0.4862, 0.9286, 0.8267], ["Ga", 0.9639, 0.8089, 0.9309], ["O", 0.6622, 0.9449, 0.5079], ["O", 0.9513, 0.141, 0.404], ["O", 0.305, 0.3123, 0.0689], ["O", 0.909, 0.1602, 0.8417], ["O", 0.2838, 0.4582, 0.2932], ["Ga", 0.636, 0.2704, 0.6325], ["Zr", 0.5216, 0.8955, 0.1965], ["Zr", 0.8563, 0.615, 0.5076], ["Zr", 0.2598, 0.4302, 0.6493], ["O", 0.9442, 0.6427, 0.1578], ["O", 0.0284, 0.6659, 0.4781], ["Ga", 0.0956, 0.0822, 0.3332], ["Zr", 0.5553, 0.9496, 0.6539], ["O", 0.3299, 0.702, 0.8731], ["Ga", 0.44, 0.4285, 0.2885], ["O", 0.8051, 0.7844, 0.973], ["Ga", 0.5839, 0.2215, 0.3297], ["O", 0.4052, 0.5452, 0.712], ["O", 0.6243, 0.9929, 0.0254], ["O", 0.891, 0.103, 0.0769], ["Ga", 0.6136, 0.6325, 0.256], ["Zr", 0.7855, 0.0742, 0.4234], ["O", 0.1663, 0.6981, 0.2625], ["Ga", 0.5421, 0.5091, 0.8078], ["O", 0.1613, 0.0286, 0.185], ["O", 0.3003, 0.2561, 0.6109], ["O", 0.1062, 0.2522, 0.2907], ["O", 0.1703, 0.1243, 0.7715], ["O", 0.6502, 0.773, 0.1321], ["O", 0.796, 0.3287, 0.088], ["O", 0.2286, 0.7945, 0.0774], ["Zr", 0.8841, 0.476, 0.2093], ["O", 0.4775, 0.5714, 0.1724], ["O", 0.5855, 0.6729, 0.8357], ["O", 0.1959, 0.3955, 0.8234], ["Zr", 0.2614, 0.2355, 0.9101], ["Zr", 0.2976, 0.7108, 0.69], ["Ga", 0.9018, 0.1952, 0.6883], ["O", 0.1584, 0.5927, 0.7072], ["O", 0.4379, 0.2731, 0.3888], ["O", 0.6169, 0.2279, 0.9988], ["Zr", 0.9388, 0.273, 0.9794], ["O", 0.0725, 0.9772, 0.6046], ["O", 0.0735, 0.9096, 0.3518], ["O", 0.2275, 0.7822, 0.5101], ["Zr", 0.7207, 0.1344, 0.1176]]}, "run_times": ["r²SCAN and HSE06 on the channel's crystal in our DFT code (8 atoms): 8 s on 16 vCPUs (Intel Xeon).", "melt, quench and vibrations of the glass with PET-MAD, 6 runs (110 atoms): 1,661 to 1,994 s each on 4 vCPUs (AMD EPYC).", "r²SCAN relaxation of the glass in our DFT code, 6 runs (110 atoms): 145 to 671 s each on 16 vCPUs (AMD EPYC, Intel Xeon).", "levels of the glass in our DFT code, once with HSE06 and twice with dielectric-dependent PBE0, 6 runs (110 atoms): 253 to 833 s each on 16 vCPUs (AMD EPYC, Intel Xeon).", "melt and quench of the insulator on the channel with PET-MAD, 10 runs (279 atoms): 617 to 3,251 s each on 16 vCPUs (AMD EPYC, Intel Xeon).", "r²SCAN relaxation of the stack in our DFT code, 10 runs (375 atoms): 192 to 665 s each on 16 vCPUs (AMD EPYC, Intel Xeon)."]}